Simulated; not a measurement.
{"formula": "K3La2AcS6", "space_group": "C2/m", "property": "orbital make-up of the electronic states", "method": {"name": "r²SCAN+rVV10, with Löwdin's projections of the states", "program": "our DFT code", "known_error": "In our tests on 61 crystals, our DFT code and VASP agreed within 0.05 eV on a centre and 1 point on a share nine times in ten, but another choice of orbitals often changes a share by 10 to 60% of itself, and typically moves a centre by 0.1 eV, or by 0.3 for an early metal's d and 0.7 for a metal's p."}, "notes": ["Our DFT code projects the states on free atoms' orbitals, made orthogonal by Löwdin's method, and our own script averages over energy, so counts and shares are approximate.", "A shell's centre is the mean energy of the middle 80% of its filled states, over all its element's atoms, and its marks are the means around their 10% and 90% points. Its count includes its share of the bonds, so a formally empty shell has one too.", "Energies are from the valence-band top, and states are counted down to −12 eV, or −17 for K 3p, La 5d, Ac 6d and S 3p. A shell may have gaps between its marks, so its centre is a mean and needn't be a level. Weight in a distant band can pull a mark far out, and the centre too.", "The shares of the highest filled and the lowest empty state are means over any states that are degenerate with them. Those within 0.3 eV can differ, since a flatter band nearby can outweigh that state.", "The rest of the states lies in shells that aren't named, such as most elements' outer s, or in no orbital, as between the atoms. Most metals' empty p shells aren't projected on, so their neighbours' counts and shares take in part of that weight.", "The d shells of La and Ac are wide enough to take in part of the neighbours' states, so their weight in the filled states can be too high.", "The f shell of La is empty in the free atom, so its count is mixed in from other states, and its weight in the filled states depends much on the projection.", "The f shell of Ac is empty in the free atom, so its count is mixed in from other states, and its weight in the filled states depends much on the projection.", "r²SCAN puts the empty f levels of La too low, so their share of the lowest empty states can be too high.", "The values leave out spin–orbit coupling.", "The remaining notes are on the crystal's structure and ground state.", "The gap in r²SCAN+rVV10 is typically 20 to 30% too narrow, by our tests."], "structure": {"cell": {"a": 7.482, "b": 12.961, "c": 7.681, "beta": 108.96}, "sites": [["K", "2a", 0, 0, 0], ["K", "4g", 0, 0.3335, 0], ["La", "4h", 0, 0.1667, 0.5], ["Ac", "2d", 0, 0.5, 0.5], ["S", "4i", 0.2309, 0, 0.7144], ["S", "8j", 0.2416, 0.3297, 0.7137]], "relaxed_in": "r²SCAN+rVV10", "starting_structure": "a calculated one from the Alexandria database"}, "values": {"filled_shells": {"K 3p": {"electrons_per_atom": 6.0, "centre_eV": -12.34, "lower_mark_eV": -12.4, "upper_mark_eV": -12.2}, "La 5d": {"electrons_per_atom": 1.7, "centre_eV": null, "lower_mark_eV": null, "upper_mark_eV": -0.7}, "La 4f": {"electrons_per_atom": 0.2, "centre_eV": -0.48, "lower_mark_eV": -3.3, "upper_mark_eV": -0.1}, "Ac 6d": {"electrons_per_atom": 1.8, "centre_eV": null, "lower_mark_eV": null, "upper_mark_eV": -0.7}, "Ac 5f": {"electrons_per_atom": 0.5, "centre_eV": -1.68, "lower_mark_eV": -10.1, "upper_mark_eV": -0.2}, "S 3p": {"electrons_per_atom": 4.9, "centre_eV": -0.88, "lower_mark_eV": -1.7, "upper_mark_eV": -0.2}}, "shares_within_0.3_eV_of_the_valence_band_top_percent": {"S 3p": 90, "La 4f": 3, "Ac 5f": 2, "La 5d": 1, "Ac 6d": 1, "the rest": 3}, "shares_within_0.3_eV_of_the_conduction_band_bottom_percent": {"La 5d": 49, "Ac 6d": 23, "S 3p": 8, "La 4f": 3, "Ac 5f": 1, "the rest": 16}, "shares_of_the_highest_filled_state_percent": {"S 3p": 90, "La 4f": 5, "Ac 5f": 3, "the rest": 2}, "shares_of_the_lowest_empty_state_percent": {"La 5d": 52, "Ac 6d": 24, "S 3p": 7, "the rest": 17}}, "ground_state": {"method": "r²SCAN+rVV10", "program": "our DFT code", "energy_above_hull_meV_per_atom": 2, "magnetic_order": "none"}, "notes_on_the_results": {"notes": ["Part of La 5d lies far down, among the s bands, which pull its lower mark down to −10.5 eV, and can pull its centre too, which comes out at −2.26 eV, so neither is given as a value.", "Part of Ac 6d lies far down, among the s bands, which pull its lower mark down to −10.8 eV, and can pull its centre too, which comes out at −2.84 eV, so neither is given as a value.", "The highest energy at which K 3p holds most of the states is −12.26 eV, and the next band begins 1.25 eV above that."]}, "run_times": {"this_property": ["Our DFT code, r²SCAN+rVV10 single point with density of states (12 atoms, 4×4×4 k-mesh, 648-point k-mesh for the density of states): 36 s on 16 vCPUs (AMD EPYC)."]}}